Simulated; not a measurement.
{"formula": "ZrTaB4", "space_group": "P6/mmm", "property": "plasma frequency and Fermi velocity", "method": {"name": "r²SCAN", "program": "The DFT code and BoltzTraP2 26.3.1", "known_error": "In our tests on 28 metals, its plasma frequencies missed the measured ones by 13% in the median and were mostly too high, most of all in the magnets Fe and FeSn, at 1.7 and 2.6 times the measured."}, "notes": ["BoltzTraP2 interpolated the bands from 288 irreducible k-points. The sums over the Fermi surface are at 300 K, without spin–orbit coupling. The plasma frequency is Drude's, unscreened. All electrons are taken to have one mean free path λ, which isn't calculated. Correlations that make electrons heavier are left out."], "values": {"plasma_frequency_eV": 7.38, "rms_fermi_velocity_1e5_m_per_s": 9.77, "resistivity_times_mean_free_path_1e-16_ohm_m2": 8.98, "lowest_plasma_frequency_eV": 7.02, "highest_plasma_frequency_eV": 7.55, "resistivity_times_mean_free_path_along_best_axis_1e-16_ohm_m2": 8.56, "resistivity_times_mean_free_path_along_worst_axis_1e-16_ohm_m2": 9.96}, "structure": {"cell": {"a": 3.125, "c": 6.846}, "sites": [["Zr", "1a", 0, 0, 0], ["Ta", "1b", 0, 0, 0.5], ["B", "4h", "1/3", "2/3", 0.2601]], "relaxed_in": "r²SCAN", "starting_structure": "a calculated one from the Materials Project"}, "ground_state": {"method": "r²SCAN", "program": "dft", "energy_above_hull_meV_per_atom": 13, "magnetic_order": "none"}, "notes_on_the_results": {"notes": ["The plasma frequency is 7.55 eV in the ab plane and 7.02 along c, with a root mean square of 7.38. On their own k-mesh, these sums have 0.21 states per eV and atom at the Fermi level.", "The resistivity times λ is 8.56 × 10⁻¹⁶ Ω m² in the ab plane and 9.96 along c, with a harmonic mean of 8.98."]}, "run_times": {"this_property": ["r²SCAN single point with band energies, 3 runs (6 atoms, 1,014 k-points): from 8 s (bands at 108 k-points) to 19 s (bands at 320 k-points) on 4 vCPUs (AMD EPYC), summing to 38 s.", "BoltzTraP2, band interpolation and Boltzmann transport, 2 runs (6 atoms): 11 s (3 bands, 108 irreducible k-points) and 15 s (4 bands, 288 irreducible k-points) on 4 vCPUs (AMD EPYC).", "Together these used 4.3 vCPU-minutes."]}}